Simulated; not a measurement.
{"formula": "Sc3Ni4As4", "space_group": "Immm", "property": "electric field gradients and quadrupole couplings", "method": {"name": "r²SCAN", "program": "our DFT code", "known_error": "In our tests on 74 crystals, 83 quadrupole couplings of various elements lay typically 10% from the measured ones, and within 25% four times in five, though small ones can be far off."}, "notes": ["The gradients are for atoms at rest. Vzz is the tensor's principal value of largest size. A coupling is the size of eQVzz/h, for the isotope's tabulated quadrupole moment Q (Stone, IAEA, INDC(NDS)-0833, 2021). A site's number counts its element's sites in the structure's order.", "The gradient at Ni is less sure than the known error says. In our repeats of gradients over 0.3 × 10²¹ V/m² that passed our other checks, our DFT code's and VASP's sizes differed by over a quarter at 17 of 48 sites of Ni and 12 of 44 of Ir, against 4% of all others."], "caution": "Some of these results are doubtful; see the notes after them.", "structure": {"cell": {"a": 3.885, "b": 6.572, "c": 12.783}, "sites": [["Sc", "2a", 0, 0, 0], ["Sc", "4j", 0.5, 0, 0.3735], ["Ni", "8l", 0, 0.3019, 0.3237], ["As", "4h", 0, 0.2077, 0.5], ["As", "4i", 0, 0, 0.2166]], "relaxed_in": "r²SCAN", "starting_structure": "a calculated one from the Open Quantum Materials Database"}, "values": {"sites": {"Sc1": {"Vzz_1e21_V_per_m2": 1.09, "asymmetry": 0.88, "isotope": "45Sc", "quadrupole_coupling_size_MHz": 5.81, "highest_NQR_line_MHz": 1.14}, "Sc2": {"Vzz_1e21_V_per_m2": 1.15, "asymmetry": 0.6, "isotope": "45Sc", "quadrupole_coupling_size_MHz": 6.13, "highest_NQR_line_MHz": 1.26}, "Ni": {"Vzz_1e21_V_per_m2": 1.47, "asymmetry": 0.17, "isotope": "61Ni", "quadrupole_coupling_size_MHz": 5.75, "highest_NQR_line_MHz": 2.89}, "As1": {"Vzz_1e21_V_per_m2": 12.7, "asymmetry": 0.07, "Vzz_axis": "along b", "isotope": "75As", "quadrupole_coupling_size_MHz": 95.4, "highest_NQR_line_MHz": 47.8}, "As2": {"Vzz_1e21_V_per_m2": 7.66, "asymmetry": 0.74, "Vzz_axis": "along b", "isotope": "75As", "quadrupole_coupling_size_MHz": 57.6, "highest_NQR_line_MHz": 31.4}}}, "ground_state": {"method": "r²SCAN", "program": "our DFT code", "energy_above_hull_meV_per_atom": 16, "magnetic_order": "none"}, "notes_on_the_results": {"notes": ["By Löwdin's projections, As1's p orbital along the axis of Vzz holds 1.19 electrons, and the two across it 1.40 each on average; As2's p orbital along the axis of Vzz holds 1.29 electrons, and the two across it 1.37 each on average. These counts move charge from anions to cations, so they compare only between sites with like neighbours, and to about 0.03 electron. In our tests such counts followed large changes of a gradient, but not always those of about 10%.", "At Sc1, Sc2 and Ni, a coarser mesh of k-points may change the gradient by up to a quarter, or by 0.04 × 10²¹ V/m² where it is small.", "Where the asymmetry is near 1, Vzz's sign and axis say little."]}, "run_times": {"this_property": ["Our DFT code, r²SCAN single point with electric field gradients (11 atoms, 1,280 k-points): 18 s on 16 vCPUs (AMD EPYC).", "Our DFT code, r²SCAN single point with electric field gradients (11 atoms, 512 k-points): 27 s on 4 vCPUs (AMD EPYC).", "Our DFT code, r²SCAN single point (11 atoms, 512 k-points): 37 s on 4 vCPUs (AMD EPYC).", "Together these used 9.1 vCPU-minutes."]}}